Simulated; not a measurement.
{"formula": "Ca8PN4", "space_group": "F-43m", "property": "magnetic ground state among collinear orders", "method": {"name": "r²SCAN", "program": "dft", "known_error": "On insulators without a U in our tests, it told rightly whether a magnet has a net moment or is an antiferromagnet in 124 of 135, missed measured ordered moments by 0.4 μB on average, and gave an order to 9 of 22 that really have none. Its competing phases and elements may have used any of our builds. Put on one zero, their energies agreed within 0.13 meV per atom in nine of ten, but about one magnetic run in fifty ended in another state."}, "notes": ["The moments are spins alone, and a site's is that within a sphere whose radius is about 0.4 of its atom's shortest bond.", "A label such as Ca2 counts that element's sites, in the structure's order."], "caution": "Some of these results are doubtful; see the notes after them.", "values": {"magnetic_order": "antiferromagnetic", "kind_of_order_is_decided_in_this_method": true, "net_moment_μB_per_formula_unit": 0.0, "site_moments_μB": {"Ca2": [0.02, -0.02], "N": [0.01, -0.01]}, "list_of_orders": [{"order": "the ground state's order (spins opposed in 2/3 of the Ca2–Ca2 pairs at 3.20 Å)", "energy_meV_per_magnetic_atom": -3.7}, {"order": "spins opposed in all of the N–P pairs at 6.82 Å", "energy_meV_per_magnetic_atom": -2.7}, {"order": "parallel spins", "energy_meV_per_magnetic_atom": 0}]}, "structure": {"cell": {"a": 10.54}, "sites": [["Ca", "16e", 0.1452, 0.1452, 0.1452], ["Ca", "16e", 0.6073, 0.6073, 0.6073], ["P", "4a", 0, 0, 0], ["N", "16e", 0.3771, 0.3771, 0.3771]], "relaxed_in": "r²SCAN", "starting_structure": "a calculated one from the Alexandria database"}, "ground_state": {"method": "r²SCAN", "program": "dft", "energy_above_hull_meV_per_atom": 103}, "notes_on_the_results": {"notes": ["By their coarse meshes of k-points, the list's energies can be several meV off.", "Spins are opposed in 2/3 of the Ca2–Ca2 pairs at 3.20 Å and in none at 4.25 Å. Each spin is spread over several atoms or lies between them. The spin density's absolute value adds up to 0.95 μB per formula unit, and the moments within atomic spheres, without their signs, to 0.10. The state that counts as parallel spins has a net moment of 1.00 μB per formula unit.", "This is the lowest state found from eight collinear starts. The list's distances and energies, per magnetic atom, are from rougher runs with fewer k-points, on the structure relaxed from parallel spins. With the full k-points, and relaxed only where that promised a gain, this state lies 2.0 meV per magnetic atom below parallel spins. Relaxing this order promised next to no gain, so its structure is the one to which the parallel start relaxed. Most of the moment lies outside the spheres of the atoms that count as magnetic, so these energies aren't couplings between those atoms' spins. The list leaves out the starts that lost their opposed spins, or that were compared only on other k-points. On the structure relaxed from parallel spins, this order lies 2.0 meV per magnetic atom below them with the full k-points, and 2.0 below them with a finer mesh. The atoms that count as magnetic here are half of the Ca."]}}